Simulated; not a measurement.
{"formula": "SmPN3", "space_group": "C2/c", "property": "electric field gradients and quadrupole couplings", "method": {"name": "r²SCAN", "program": "our DFT code", "known_error": "In our tests on 74 crystals, 83 quadrupole couplings of various elements lay typically 10% from the measured ones, and within 25% four times in five, though small ones can be far off."}, "notes": ["The gradients are for atoms at rest. Vzz is the tensor's principal value of largest size. A coupling is the size of eQVzz/h, for the isotope's tabulated quadrupole moment Q (Stone, IAEA, INDC(NDS)-0833, 2021). A site's number counts its element's sites in the structure's order.", "Any hyperfine field from the 4f moments of Sm is left out.", "The remaining notes are on the crystal's structure and ground state.", "Sm is calculated as trivalent, with its 4f electrons held in the core, so their moment and levels are left out. Its PAW file is pslibrary's, regenerated with an added f projector that was set by agreement with VASP.", "Sm's empty 4f level may really lie below the conduction band, and narrow the gap.", "The gap in r²SCAN is typically 20 to 30% too narrow, by our tests."], "caution": "Some of these results are doubtful; see the notes after them.", "structure": {"cell": {"a": 9.053, "b": 11.345, "c": 4.891, "beta": 93.03}, "sites": [["Sm", "4e", 0, 0.0943, 0.25], ["Sm", "4e", 0, 0.7073, 0.25], ["P", "8f", 0.1945, 0.4278, 0.318], ["N", "8f", 0.0836, 0.3116, 0.2338], ["N", "8f", 0.1364, 0.1049, 0.7183], ["N", "8f", 0.1567, 0.4529, 0.6382]], "relaxed_in": "r²SCAN", "starting_structure": "a calculated one from the Alexandria database"}, "values": {"sites": {"Sm1": {"Vzz_1e21_V_per_m2": null}, "Sm2": {"Vzz_1e21_V_per_m2": null}, "P": {"Vzz_1e21_V_per_m2": -4.08, "asymmetry": 0.34}, "N1": {"Vzz_1e21_V_per_m2": 11.0, "asymmetry": 0.47, "Vzz_axis": "towards a neighbouring N", "isotope": "14N", "quadrupole_coupling_size_MHz": 5.43, "highest_NQR_line_MHz": 4.72}, "N2": {"Vzz_1e21_V_per_m2": 2.15, "asymmetry": 0.87, "Vzz_axis": "at 19° to its shortest bond (to P)", "isotope": "14N", "quadrupole_coupling_size_MHz": 1.06, "highest_NQR_line_MHz": 1.03}, "N3": {"Vzz_1e21_V_per_m2": 5.23, "asymmetry": 0.43, "Vzz_axis": "at 28° to its shortest bond (to P)", "isotope": "14N", "quadrupole_coupling_size_MHz": 2.59, "highest_NQR_line_MHz": 2.22}}}, "ground_state": {"method": "r²SCAN", "program": "our DFT code", "energy_above_hull_meV_per_atom": 251, "magnetic_order_without_4f_moments": "none"}, "notes_on_the_results": {"notes": ["In 10²¹ V/m², Vzz comes out as +17.5 (asymmetry 0.17) at Sm1 and −17.3 (asymmetry 0.09) at Sm2. That isn't given as a value, since the 4f electrons are frozen as a round shell, which leaves out their own gradient.", "By Löwdin's projections, N1's p orbital along the axis of Vzz holds 1.03 electrons, and the two across it 1.55 each on average; N2's p orbital along the axis of Vzz holds 1.35 electrons, and the two across it 1.52 each on average; N3's p orbital along the axis of Vzz holds 1.31 electrons, and the two across it 1.60 each on average. These counts move charge from anions to cations, so they compare only between sites with like neighbours, and to about 0.03 electron. In our tests such counts followed large changes of a gradient, but not always those of about 10%.", "Where the asymmetry is near 1, Vzz's sign and axis say little."]}, "run_times": {"this_property": ["Our DFT code, r²SCAN single point with electric field gradients (20 atoms, 168 k-points): 11 s on 16 vCPUs (Intel Xeon).", "Our DFT code, r²SCAN single point (20 atoms, 168 k-points): 11 s on 16 vCPUs (Intel Xeon).", "Together these used 5.9 vCPU-minutes."]}}